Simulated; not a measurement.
{"formula": "InAs", "space_group": "F-43m", "property": "point defect", "of": {"defect": "interstitial Zn"}, "method": {"name": "DD-RSH-CAM supercell at one k-point, with the atoms relaxed from where r²SCAN+rVV10 left them after a search in PBEsol, and corrected for its size, with r²SCAN+rVV10's changes of energy in a larger supercell of 128 atoms", "program": "VASP 6.6.1, with our DFT code for the band gap and the permittivities, and pydefect 0.10.1 for the correction", "known_error": "This sort of defect wasn't checked systematically, but donors' levels deeper than 0.1 eV were 0.4 eV from measured ones on average, and anion vacancies' 0.2 eV; those tests had no larger supercell and no relaxation in the hybrid. This method failed a later check on impurities in Ge, which was that check's only host with a gap under 1 eV. It missed 3 of 7 measured levels, and we allowed at most a fifth. With each missed one put at a band edge, it was off by 30% of the gap on average, and a guess of mid-gap by 38%. That leaves out 23 more, which it hadn't settled or hadn't been run for."}, "notes": ["Those differ slightly, which adds to the error of any difference between the runs, and can by itself fail a check.", "Charges from +2 to −2 were calculated, in a supercell of 54 atoms whose images lie 12.9 Å apart. There, at one mean-value k-point, away from Γ, VASP relaxed 14 defect structures with PBEsol, and then, with r²SCAN+rVV10, the best at each charge that the defect held. A relaxation stops, often at its first step in the second functional, once it is predicted to gain under 4 meV more in the first or 8 meV in the second, and that gain is counted. One that runs out of steps may have up to 50 meV left. The size correction (after Kumagai and Oba) uses a static permittivity of 14.9, from our DFT code's perturbation theory with r²SCAN. That functional gives this crystal a direct gap of only 0.15 eV, so the permittivity is a rough one, from a coarse k-mesh that avoids the points of high symmetry.", "A shallow level's depth isn't the hybrid's own, since the model takes its mass and permittivity from the study in r²SCAN."], "caution": "Some of these results are doubtful; see the notes after them.", "structure": {"cell": {"a": 6.082}, "sites": [["In", "4a", 0, 0, 0], ["As", "4c", 0.25, 0.25, 0.25]], "relaxed_in": "r²SCAN+rVV10", "starting_structure": "a measured one from the Crystallography Open Database"}, "values": {"host_band_gap_eV": 0.47, "stable_charges": [2, 1, 0], "transition_levels": [{"charges": "+2/+1", "above_valence_band_eV": 0.46, "below_conduction_band_eV": 0.01, "kind": "shallow donor"}, {"charges": "+1/0", "above_valence_band_eV": 0.47, "below_conduction_band_eV": 0.0, "kind": "shallow donor"}]}, "ground_state": {"method": "r²SCAN+rVV10", "program": "our DFT code", "energy_above_hull_meV_per_atom": 0, "magnetic_order": "none"}, "notes_on_the_results": {"notes": ["VASP then relaxed the perfect cell and five of the defect's structures in DD-RSH-CAM, on the same lattice but without dispersion forces. The perfect cell's atoms hardly moved. The valence-band top is the perfect cell's highest level, moved by r²SCAN's step from its k-point to the true top, and the gap of 0.5 eV is DD-RSH-CAM's by our DFT code. DD-RSH-CAM's share of exact exchange falls from 100% at short range to 7% at long range, which is the inverse of the crystal's electronic permittivity, and is half way between at 0.4 Å.", "With r²SCAN+rVV10, VASP also relaxed the states that are stable or nearly so in a larger supercell, of 128 atoms whose images lie 17.2 Å apart, and corrected them likewise. That changed their energies by −0.03 eV at +2 and +0.02 eV at +1. DD-RSH-CAM wasn't run in that cell, and its energies at those charges are given the same changes.", "As the Fermi level rises through the gap, the defect's charge goes from +2 to +1, then 0. (+2/+1) is shallow: no deeper state of its electron was found, and a hydrogen-like model with a calculated band mass of 0.046 free-electron masses binds it by roughly 0.011 eV. (+1/0) is shallow: no deeper state of its electron was found, and a hydrogen-like model with a calculated band mass of 0.046 free-electron masses binds it by under 0.01 eV. No negative state was found to be stable in the gap.", "Counting from the valence-band top, the study from r²SCAN+rVV10's energies, in HSE06's gap of 0.4 eV, has (+2/+1) shallow, about 0.011 eV from the conduction-band bottom by a hydrogen-like model; (+1/0) shallow, under 0.01 eV from the conduction-band bottom by a hydrogen-like model.", "At a charge of +2, it has 4 As at 2.59 to 2.62 Å and 3 In at 3.13 to 3.16 Å.", "The defect's own relaxation in DD-RSH-CAM gained 0.01 eV at +2, 0.00 eV at +1, 0.01 eV at 0, 0.01 eV at −1 and 0.01 eV at −2.", "Only its likeliest places were calculated, so a lower one may have been missed. With so narrow a gap in r²SCAN the bands are far from parabolic, so the band mass is rough, and so is a shallow level's depth. Only the nearest neighbours are listed, so longer bonds may be left out.", "The functionals r²SCAN+rVV10, HSE06 and DD-RSH-CAM agree that this defect can turn positive (a donor level), and that it is stable at a charge of +2, +1 and 0. A level counts here however deep it is, and needn't dope the crystal. Of the levels that can be compared, (+2/+1) differs most: r²SCAN+rVV10, HSE06 and DD-RSH-CAM make it shallow by the same hydrogen-like model, and differ by 3% of the gap. These results aren't independent: each hybrid starts from r²SCAN+rVV10's structures and spins and tries no other charge, and r²SCAN+rVV10 takes HSE06's band edges.", "Across a series of dopants between the atoms in this crystal, r²SCAN+rVV10 and HSE06 only partly agree on the trend of the levels that both give as values. Among 6 dopants, 15 pairs of those levels have the same charges and lie at least 5% of the gap apart in some functional, and both put 11 of these pairs in the same order. That leaves out any level that one of them doesn't settle, on which they may agree less. On whether a dopant can turn positive, negative, both or neither anywhere in the gap, they agree for 11 of the 11 whose stable charges both give. DD-RSH-CAM has too few of those levels to be compared.", "The remaining notes are on the crystal's structure and ground state.", "In r²SCAN+rVV10, a gap as narrow as this crystal's is often half the real one, or less."]}, "run_times": {"this_property": ["Our DFT code, r²SCAN DFPT permittivity and Born charges with their ground state (2 atoms, 9×9×9 k-mesh, 14×14×14 k-mesh for the density and further k-points of its own for the field's response): 18 s on 4 vCPUs (Intel Xeon).", "Our DFT code, RPA@r²SCAN dielectric matrix at one q-point with its ground state (2 atoms, 2×2×2 k-mesh, 505 empty bands, 150 eV screening cutoff): 3 s on 4 vCPUs (Intel Xeon).", "Our DFT code, DD-RSH-CAM single point (2 atoms, 7×7×7 k-mesh): 9 s on 16 vCPUs (Intel Xeon).", "Our DFT code, DD-RSH-CAM's screened stand-in single point with band energies, 2 runs (2 atoms, 7×7×7 k-mesh): 13 s (bands at 1 k-point) and 17 s (bands at 2 k-points) on 16 vCPUs (Intel Xeon).", "Our DFT code, r²SCAN single point, 2 runs (2 atoms): 2 s (6×6×6 k-mesh) and 6 s (9×9×9 k-mesh) on 4 vCPUs (AMD EPYC 9R45).", "Our DFT code, r²SCAN single point with band energies, 4 runs (2 atoms, 7×7×7 k-mesh): from 3 s (bands at 2 k-points) to 5 s (bands at 4 k-points) on 4 vCPUs, summing to 16 s.", "Our DFT code, HSE06 single point with band energies, 2 runs (2 atoms, 7×7×7 k-mesh): 5 s (bands at 1 k-point) and 17 s (bands at 2 k-points) on 16 vCPUs (AMD EPYC).", "Our DFT code, r²SCAN DFPT permittivity and Born charges with their ground state (2 atoms, 5×5×5 k-mesh): 16 s on 4 vCPUs (Intel Xeon Platinum 8488C).", "Our DFT code, r²SCAN DFPT Γ-point phonons with their ground state (2 atoms, 5×5×5 k-mesh): 31 s on 4 vCPUs (Intel Xeon Platinum 8259CL).", "pydefect, finite-size charge corrections, 26 runs: 2 to 4 s each on 4 vCPUs, summing to 62 s.", "Its runs, timed or not, include those on the perfect crystal, and the semilocal search for the defect's structures."]}}